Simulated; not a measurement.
{"material": "amorphous SiO₂/largely crystalline HfO₂ with an oxide layer of 75% W and 25% Pb", "family": "dipole layers between amorphous silica and largely crystalline hafnia", "design": {"dopant": "Pb", "codopant": "W", "share": 75}, "added_cations_1e14_per_cm2": {"Pb": 1.81, "W": 5.44}, "method": "Learned potentials made this structure. NEP89 quenched the two films, and PET-MAD relaxed them, and then, with every mass set to 25 u, melted the middle of the stack at 5000 K, held it at 3200 K for 4.5 ps, cooled it to 1400 K in 9 ps and then to 100 K, and relaxed it. r²SCAN at 500 eV (PAW, Γ point, dipole correction) then relaxed it for up to 12 steps, towards 0.12 eV/Å. Atoms tagged 0 stayed where the potentials put them, and those tagged 2 moved as one body. The undoped stacks' and crystalline oxides' values were calculated beforehand in the DFT code, with the same PAW files. A threshold shift is the vacuum step of a blank, which is the same stack with a layer of HfO₂, less this stack's.", "check_against_measurements": "This method missed its check: for six elements, differences between mean shifts were 0.32 V off, where 0.25 was allowed and predicting no change gives 0.44. That supports a large change's direction, and not its size. The other quantities are unchecked. No measured shift was compared for Pb. No measured shift was compared for W.", "limits": "There is no silicon channel, gate metal or fixed charge, and the layer was put at the interface by hand. The potentials have no explicit long-range electrostatics. PET-MAD's energies favour large dipoles more than r²SCAN's do, so it probably exaggerates differences between layers. The slab's free faces can set its gap. The melt's height is fixed by an assumed volume for each oxide, which the added thickness mostly repeats.", "note": "This is one small glass. Its step scatters from glass to glass by 0.6 to 1.2 V, depending on the layer, so only the mean of many is a prediction. A state's shares are as the DFT code divides it among the atoms, and another division would give other shares.", "zero_of_the_shifts": "The blank only adds HfO₂ to HfO₂, which should shift nothing, yet its vacuum step lies 0.26 ± 0.05 V from that of the stack with no layer, for an unknown cause. So the zero of these shifts is unsure by about that much, and those from the blank were mostly more negative than the measured ones.", "threshold_shift_of_all_cells_V": {"mean": -0.523, "standard_error": 0.065, "cells": 128, "mean_from_the_stack_with_no_layer": -0.258}, "r2SCAN": {"vacuum_step_hafnia_less_silica_eV": -0.563, "slab_gap_eV": 2.748, "highest_filled_state_shares": {"O": 0.95, "Si": 0.0, "Hf": 0.04, "W": 0.0, "Pb": 0.0}, "lowest_empty_state_shares": {"O": 0.4, "Si": 0.0, "Hf": 0.01, "W": 0.58, "Pb": 0.0}, "threshold_shift_V": -1.262, "largest_force_left_eV_per_angstrom": 0.067, "dopants": {"Pb": {"effective_coordination_number": 3.2, "oxygen_bond_angstrom": 2.326, "share_of_its_oxygens_on_Si": 0.14, "share_of_its_oxygens_on_Hf": 0.29}, "W": {"effective_coordination_number": 4.43, "oxygen_bond_angstrom": 1.825, "share_of_its_oxygens_on_Si": 0.0, "share_of_its_oxygens_on_Hf": 0.48}}, "Si_O_Si_bridges": 48, "oxygens_on_one_Si": 0, "O_O_bonds": 0}, "structure_from_the_learned_potentials": {"cell_angstrom": [10.5, 10.5, 31.0], "elements": "O Si O O O O O O Si Si O O O Si O O O Si O O Si O O O Si Si O Si Si Si Si O O O O O O Si Si O Si O Si O O O O O Si Si O O O Si O O O Si O O Si O Si O O Si Si O O O O O Hf O O O Hf O O O O O O O O O Hf O Hf O O O O O O O Hf O O O O O Hf O Hf O O O Hf O Hf Hf Hf O O O Hf O Hf Hf O O O Hf Hf O Hf O Hf O O Hf O O O Hf O Hf Hf Hf O Hf O O O O W O O O O O O O W O Pb O O O Pb W O O O O O W W W O O", "tags": "1100001100011111010100011011000110001000100101011100010010010101011010002121112222112222121221221112211112122222121211112112212221221111121221111111111111111111111111111111", "positions_angstrom": [[10.392, 4.119, 12.269], [0.726, 1.193, 9.499], [7.84, 9.416, 5.938], [8.157, 5.403, 7.727], [1.144, 0.239, 6.184], [3.814, 4.537, 5.925], [6.64, 8.793, 10.503], [6.7, 0.957, 10.015], [5.002, 1.686, 6.46], [2.759, 5.348, 6.888], [5.724, 2.92, 5.714], [4.481, 1.608, 12.364], [4.479, 10.229, 10.368], [4.293, 10.493, 11.973], [7.658, 5.011, 11.917], [6.023, 6.996, 12.392], [7.448, 3.324, 9.235], [9.289, 5.21, 11.644], [1.737, 1.59, 8.306], [2.837, 10.076, 12.572], [8.158, 5.497, 6.099], [0.932, 2.723, 5.986], [3.029, 6.828, 6.306], [9.356, 5.058, 10.028], [9.593, 8.318, 12.003], [9.995, 9.21, 8.99], [9.704, 8.562, 10.416], [0.97, 2.946, 11.817], [6.322, 9.556, 6.504], [4.019, 7.942, 6.922], [8.679, 4.283, 8.777], [5.489, 5.7, 10.215], [9.753, 6.692, 12.189], [1.177, 5.092, 6.786], [6.14, 9.698, 8.121], [0.122, 8.522, 5.941], [0.925, 1.532, 12.694], [4.744, 5.787, 8.784], [5.435, 4.437, 6.169], [9.903, 0.354, 9.039], [6.089, 5.492, 11.739], [5.652, 0.36, 5.843], [0.051, 3.935, 6.564], [5.085, 4.334, 12.383], [9.838, 3.474, 7.959], [4.913, 2.98, 10.225], [8.956, 8.503, 7.977], [1.426, 0.157, 10.55], [1.308, 0.011, 12.161], [6.152, 2.35, 9.363], [4.578, 7.365, 8.358], [5.369, 8.294, 6.09], [9.338, 4.465, 5.61], [6.569, 8.507, 12.105], [8.583, 6.984, 5.699], [2.973, 9.179, 6.831], [0.424, 2.539, 10.339], [1.333, 9.26, 6.788], [5.412, 1.902, 8.005], [2.582, 3.378, 11.723], [9.041, 8.372, 6.356], [5.507, 9.637, 12.701], [1.845, 1.586, 6.687], [8.115, 8.704, 12.611], [5.596, 4.886, 7.731], [4.206, 3.116, 11.686], [5.98, 10.024, 9.686], [3.397, 1.702, 6.277], [0.246, 9.336, 12.625], [3.217, 5.222, 8.47], [0.969, 8.95, 8.345], [6.674, 5.241, 5.47], [6.482, 7.762, 25.104], [1.25, 10.402, 16.543], [10.438, 6.023, 25.477], [3.966, 4.305, 19.883], [8.238, 9.353, 19.999], [9.4, 2.562, 21.881], [2.38, 9.52, 25.524], [5.185, 9.511, 25.473], [2.699, 4.264, 23.7], [10.48, 4.275, 23.514], [6.624, 9.765, 21.269], [7.937, 6.496, 17.892], [2.381, 6.014, 25.518], [7.955, 0.765, 23.713], [6.481, 0.763, 25.1], [7.627, 9.516, 25.53], [0.092, 4.191, 21.423], [10.486, 0.766, 23.517], [9.408, 7.68, 20.033], [10.431, 2.527, 25.468], [2.705, 0.764, 23.709], [1.337, 5.972, 21.545], [5.236, 7.756, 23.515], [7.958, 7.769, 23.719], [2.865, 9.475, 20.209], [7.015, 10.133, 18.358], [6.59, 6.034, 21.69], [5.228, 4.261, 23.508], [2.375, 2.519, 25.519], [4.103, 9.457, 21.869], [5.411, 0.823, 21.458], [1.37, 9.612, 21.65], [2.873, 2.504, 20.154], [10.488, 7.78, 23.524], [1.402, 2.41, 21.55], [7.952, 4.27, 23.707], [3.819, 6.014, 23.991], [7.622, 2.516, 25.519], [9.07, 6.019, 24.003], [1.231, 4.268, 25.097], [2.736, 6.086, 20.108], [5.234, 0.758, 23.512], [4.088, 2.598, 21.873], [5.184, 6.007, 25.469], [5.484, 7.778, 21.363], [1.465, 4.103, 19.791], [0.296, 7.801, 21.431], [8.007, 6.096, 20.156], [5.18, 2.514, 25.466], [2.992, 2.594, 18.012], [9.424, 9.363, 18.099], [1.237, 7.769, 25.107], [1.232, 0.768, 25.102], [4.055, 6.013, 21.814], [3.821, 9.515, 23.996], [7.627, 6.012, 25.528], [9.065, 2.52, 23.994], [6.708, 4.627, 19.656], [10.437, 9.527, 25.488], [3.815, 2.515, 23.989], [8.936, 0.909, 16.631], [9.32, 0.736, 19.816], [9.322, 9.527, 21.831], [0.023, 0.56, 18.122], [1.463, 0.606, 19.577], [6.477, 4.264, 25.096], [0.12, 0.806, 21.416], [9.074, 9.52, 24.008], [2.706, 7.767, 23.712], [5.451, 4.324, 21.295], [6.64, 10.24, 15.65], [9.287, 5.871, 21.859], [1.498, 5.899, 18.151], [0.153, 6.633, 15.738], [7.941, 9.927, 16.822], [6.897, 7.768, 19.891], [9.567, 4.628, 19.567], [1.635, 7.871, 19.878], [2.307, 5.734, 14.226], [3.623, 2.874, 15.2], [3.914, 0.019, 15.406], [0.212, 2.576, 17.982], [1.898, 5.99, 15.85], [5.575, 3.092, 17.03], [7.452, 2.747, 18.861], [4.084, 7.708, 19.921], [8.47, 8.338, 15.927], [1.446, 4.238, 16.351], [5.619, 1.586, 14.802], [2.837, 9.586, 16.443], [7.741, 5.768, 15.158], [2.632, 7.84, 15.999], [9.53, 4.821, 17.021], [6.447, 2.408, 20.893], [3.693, 5.401, 16.686], [8.748, 6.507, 16.32], [0.387, 4.372, 18.126], [3.876, 3.568, 16.789], [4.03, 0.788, 20.016], [3.421, 9.588, 18.082]]}, "structure_after_r2SCAN": {"cell_angstrom": [10.5, 10.5, 31.0], "elements": "O Si O O O O O O Si Si O O O Si O O O Si O O Si O O O Si Si O Si Si Si Si O O O O O O Si Si O Si O Si O O O O O Si Si O O O Si O O O Si O O Si O Si O O Si Si O O O O O Hf O O O Hf O O O O O O O O O Hf O Hf O O O O O O O Hf O O O O O Hf O Hf O O O Hf O Hf Hf Hf O O O Hf O Hf Hf O O O Hf Hf O Hf O Hf O O Hf O O O Hf O Hf Hf Hf O Hf O O O O W O O O O O O O W O Pb O O O Pb W O O O O O W W W O O", "tags": "1100001100011111010100011011000110001000100101011100010010010101011010002121112222112222121221221112211112122222121211112112212221221111121221111111111111111111111111111111", "positions_angstrom": [[10.423, 4.092, 12.266], [0.743, 1.174, 9.509], [7.84, 9.416, 5.938], [8.157, 5.403, 7.727], [1.144, 0.239, 6.184], [3.814, 4.537, 5.925], [6.701, 8.787, 10.484], [6.724, 0.952, 10.004], [5.002, 1.686, 6.46], [2.759, 5.348, 6.888], [5.724, 2.92, 5.714], [4.569, 1.594, 12.351], [4.517, 10.202, 10.39], [4.364, 10.485, 12.002], [7.695, 4.984, 11.919], [6.085, 6.98, 12.366], [7.448, 3.324, 9.235], [9.329, 5.192, 11.644], [1.737, 1.59, 8.306], [2.898, 10.084, 12.59], [8.158, 5.497, 6.099], [0.932, 2.723, 5.986], [3.029, 6.828, 6.306], [9.37, 5.04, 10.026], [9.653, 8.296, 11.996], [9.995, 9.21, 8.99], [9.736, 8.553, 10.41], [1.009, 2.921, 11.826], [6.322, 9.556, 6.504], [4.019, 7.942, 6.922], [8.679, 4.283, 8.777], [5.507, 5.692, 10.204], [9.82, 6.671, 12.151], [1.177, 5.092, 6.786], [6.14, 9.698, 8.121], [0.122, 8.522, 5.941], [0.958, 1.506, 12.695], [4.744, 5.787, 8.784], [5.435, 4.437, 6.169], [9.903, 0.354, 9.039], [6.126, 5.479, 11.72], [5.652, 0.36, 5.843], [0.051, 3.935, 6.564], [5.143, 4.314, 12.368], [9.838, 3.474, 7.959], [4.926, 2.972, 10.222], [8.956, 8.503, 7.977], [1.46, 0.141, 10.55], [1.366, -0.009, 12.166], [6.157, 2.342, 9.361], [4.578, 7.365, 8.358], [5.369, 8.294, 6.09], [9.338, 4.465, 5.61], [6.635, 8.488, 12.085], [8.583, 6.984, 5.699], [2.973, 9.179, 6.831], [0.456, 2.52, 10.35], [1.333, 9.26, 6.788], [5.412, 1.902, 8.005], [2.623, 3.342, 11.739], [9.041, 8.372, 6.356], [5.585, 9.613, 12.692], [1.845, 1.586, 6.687], [8.176, 8.678, 12.592], [5.596, 4.886, 7.731], [4.25, 3.09, 11.703], [6.006, 10.013, 9.692], [3.397, 1.702, 6.277], [0.312, 9.306, 12.61], [3.217, 5.222, 8.47], [0.969, 8.95, 8.345], [6.674, 5.241, 5.47], [7.406, 8.181, 24.995], [2.166, 10.726, 16.434], [11.362, 6.442, 25.368], [4.891, 4.718, 19.787], [9.159, 9.762, 19.865], [10.326, 2.979, 21.759], [3.304, 9.938, 25.415], [6.109, 9.93, 25.364], [3.623, 4.683, 23.591], [11.404, 4.694, 23.405], [7.541, 10.205, 21.117], [8.824, 6.929, 17.811], [3.305, 6.433, 25.409], [8.879, 1.184, 23.604], [7.405, 1.182, 24.991], [8.551, 9.935, 25.421], [1.017, 4.604, 21.323], [11.41, 1.185, 23.408], [10.332, 8.094, 19.912], [11.355, 2.946, 25.359], [3.629, 1.183, 23.6], [2.264, 6.379, 21.45], [6.16, 8.175, 23.406], [8.882, 8.188, 23.61], [3.774, 9.882, 20.099], [7.931, 10.539, 18.189], [7.509, 6.45, 21.585], [6.152, 4.68, 23.399], [3.299, 2.938, 25.41], [5.026, 9.881, 21.755], [6.31, 1.234, 21.352], [2.293, 10.022, 21.536], [3.799, 2.922, 20.024], [11.412, 8.199, 23.415], [2.328, 2.815, 21.411], [8.876, 4.689, 23.598], [4.743, 6.432, 23.882], [8.546, 2.935, 25.41], [9.994, 6.438, 23.894], [2.155, 4.687, 24.988], [3.669, 6.49, 20.028], [6.158, 1.177, 23.404], [5.008, 3.012, 21.752], [6.108, 6.426, 25.36], [6.406, 8.202, 21.256], [2.385, 4.535, 19.676], [1.211, 8.207, 21.321], [8.922, 6.51, 20.055], [6.104, 2.933, 25.357], [3.915, 3.043, 17.877], [10.34, 9.766, 17.968], [2.161, 8.188, 24.998], [2.156, 1.187, 24.993], [4.978, 6.433, 21.705], [4.745, 9.934, 23.887], [8.551, 6.431, 25.419], [9.989, 2.938, 23.885], [7.643, 5.019, 19.555], [11.361, 9.946, 25.379], [4.739, 2.934, 23.88], [9.898, 1.319, 16.511], [10.233, 1.16, 19.68], [10.239, 9.948, 21.701], [0.945, 0.955, 17.993], [2.375, 0.992, 19.445], [7.401, 4.682, 24.987], [1.034, 1.219, 21.299], [9.998, 9.938, 23.899], [3.63, 8.186, 23.603], [6.376, 4.732, 21.191], [7.61, 10.735, 15.464], [10.216, 6.292, 21.745], [2.44, 6.269, 17.964], [1.015, 7.024, 15.606], [8.868, 10.353, 16.665], [7.82, 8.183, 19.795], [10.492, 5.029, 19.461], [2.555, 8.259, 19.77], [3.036, 6.099, 13.967], [4.26, 3.045, 14.981], [4.817, 0.265, 15.268], [1.132, 2.983, 17.886], [2.744, 6.327, 15.622], [6.404, 3.357, 16.566], [8.427, 3.122, 18.809], [5.011, 8.118, 19.822], [9.371, 8.741, 15.798], [2.258, 4.611, 16.166], [6.359, 1.862, 14.507], [3.734, 9.881, 16.333], [8.593, 6.158, 15.105], [3.517, 8.148, 15.847], [10.418, 5.241, 16.941], [7.384, 2.811, 20.81], [4.577, 5.678, 16.298], [9.623, 6.904, 16.241], [1.308, 4.778, 18.013], [4.698, 3.851, 16.476], [4.937, 1.2, 19.891], [4.337, 9.92, 17.963]]}, "run_times": ["melt and quench of 2 cells with the learned potential PET-MAD, 64 runs (172 atoms): 2,232 to 5,396 s each on 4 vCPUs (AMD EPYC, Intel Xeon).", "r²SCAN relaxation, 128 runs (172 atoms): 120 to 1,000 s each on 16 vCPUs (AMD EPYC, Intel Xeon).", "HSE06 single point, 4 runs (172 atoms): 479 to 562 s each on 16 vCPUs (AMD EPYC)."]}